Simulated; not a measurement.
{"formula": "LaAgGa2", "space_group": "Cmcm", "property": "plasma frequency and Fermi velocity", "method": {"name": "r²SCAN", "program": "The DFT code and BoltzTraP2 26.3.1", "known_error": "In our tests on 28 metals, its plasma frequencies missed the measured ones by 13% in the median and were mostly too high, most of all in the magnets Fe and FeSn, at 1.7 and 2.6 times the measured."}, "notes": ["BoltzTraP2 interpolated the bands from 1392 irreducible k-points. The sums over the Fermi surface are at 300 K, without spin–orbit coupling. The plasma frequency is Drude's, unscreened. All electrons are taken to have one mean free path λ, which isn't calculated. Correlations that make electrons heavier are left out."], "caution": "The crystal's structure or ground state is in some doubt; see the notes after the results.", "values": {"plasma_frequency_eV": 3.26, "rms_fermi_velocity_1e5_m_per_s": 4.2, "resistivity_times_mean_free_path_1e-16_ohm_m2": 23.3, "lowest_plasma_frequency_eV": 2.64, "highest_plasma_frequency_eV": 3.89, "resistivity_times_mean_free_path_along_best_axis_1e-16_ohm_m2": 19.5, "resistivity_times_mean_free_path_along_worst_axis_1e-16_ohm_m2": 31.1}, "structure": {"cell": {"a": 4.798, "b": 10.636, "c": 6.713}, "sites": [["La", "4c", 0, 0.1082, 0.25], ["Ag", "4c", 0, 0.8038, 0.25], ["Ga", "8f", 0, 0.386, 0.0574]], "relaxed_in": "r²SCAN", "starting_structure": "a calculated one from the Alexandria database"}, "ground_state": {"method": "r²SCAN", "program": "dft", "energy_above_hull_meV_per_atom": 75, "magnetic_order": "none"}, "notes_on_the_results": {"notes": ["The plasma frequency is 3.89 eV along c, 3.14 along b and 2.64 along a, with a root mean square of 3.26. On their own k-mesh, these sums have 0.49 states per eV and atom at the Fermi level.", "The resistivity times λ is 19.5 × 10⁻¹⁶ Ω m² along c, 22.1 along b and 31.1 along a, with a harmonic mean of 23.3.", "The remaining notes are on the crystal's structure and ground state.", "Another structure of this formula, one built by analogy with a form of TbAgGa₂, in space group Pnma, lies 37 meV per atom below the crystal."]}, "run_times": {"this_property": ["r²SCAN single point with band energies (8 atoms, 300 k-points, bands at 90 k-points): 40 s on 4 vCPUs (Intel Xeon).", "r²SCAN single point with band energies, 6 runs (8 atoms, 300 k-points): from 12 s (bands at 220 k-points) to 28 s (bands at 548 k-points) on 16 vCPUs, summing to 1.9 min.", "BoltzTraP2, band interpolation and Boltzmann transport, 4 runs (8 atoms): from 4 s (4 bands, 90 irreducible k-points) to 14 s (6 bands, 1,392 irreducible k-points) on 4 vCPUs (AMD EPYC), summing to 31 s.", "Together these used 36 vCPU-minutes."]}}